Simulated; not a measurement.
{"material": "amorphous SiO₂/largely crystalline HfO₂ with an oxide layer of 75% Nb and 25% Sn", "family": "dipole layers between amorphous silica and largely crystalline hafnia", "design": {"dopant": "Nb", "codopant": "Sn", "share": 25}, "added_cations_1e14_per_cm2": {"Nb": 5.44, "Sn": 1.81}, "method": "Learned potentials made this structure. NEP89 quenched the two films, and PET-MAD relaxed them, and then, with every mass set to 25 u, melted the middle of the stack at 5000 K, held it at 3200 K for 4.5 ps, cooled it to 1400 K in 9 ps and then to 100 K, and relaxed it. r²SCAN at 500 eV (PAW, Γ point, dipole correction) then relaxed it for up to 12 steps, towards 0.12 eV/Å. Atoms tagged 0 stayed where the potentials put them, and those tagged 2 moved as one body. The undoped stacks' and crystalline oxides' values were calculated beforehand in the DFT code, with the same PAW files. A threshold shift is the vacuum step of a blank, which is the same stack with a layer of HfO₂, less this stack's.", "check_against_measurements": "This method missed its check: for six elements, differences between mean shifts were 0.32 V off, where 0.25 was allowed and predicting no change gives 0.44. That supports a large change's direction, and not its size. The other quantities are unchecked. No measured shift was compared for Nb. No measured shift was compared for Sn.", "limits": "There is no silicon channel, gate metal or fixed charge, and the layer was put at the interface by hand. The potentials have no explicit long-range electrostatics. PET-MAD's energies favour large dipoles more than r²SCAN's do, so it probably exaggerates differences between layers. The slab's free faces can set its gap. The melt's height is fixed by an assumed volume for each oxide, which the added thickness mostly repeats.", "note": "This is one small glass. Its step scatters from glass to glass by 0.6 to 1.2 V, depending on the layer, so only the mean of many is a prediction. A state's shares are as the DFT code divides it among the atoms, and another division would give other shares.", "zero_of_the_shifts": "The blank only adds HfO₂ to HfO₂, which should shift nothing, yet its vacuum step lies 0.26 ± 0.05 V from that of the stack with no layer, for an unknown cause. So the zero of these shifts is unsure by about that much, and those from the blank were mostly more negative than the measured ones. This layer's mean shift is negative from the blank and positive from the stack with no layer, so the calculation doesn't show which way it moves a threshold.", "threshold_shift_of_all_cells_V": {"mean": -0.261, "standard_error": 0.077, "cells": 123, "mean_from_the_stack_with_no_layer": 0.012}, "r2SCAN": {"vacuum_step_hafnia_less_silica_eV": -2.935, "slab_gap_eV": 1.794, "highest_filled_state_shares": {"O": 0.95, "Si": 0.04, "Hf": 0.0, "Nb": 0.01, "Sn": 0.0}, "lowest_empty_state_shares": {"O": 0.47, "Si": 0.01, "Hf": 0.03, "Nb": 0.25, "Sn": 0.25}, "threshold_shift_V": 1.347, "largest_force_left_eV_per_angstrom": 1.131, "dopants": {"Nb": {"effective_coordination_number": 4.51, "oxygen_bond_angstrom": 1.922, "share_of_its_oxygens_on_Si": 0.18, "share_of_its_oxygens_on_Hf": 0.55}, "Sn": {"effective_coordination_number": 4.47, "oxygen_bond_angstrom": 1.98, "share_of_its_oxygens_on_Si": 0.67, "share_of_its_oxygens_on_Hf": 0.22}}, "Si_O_Si_bridges": 44, "oxygens_on_one_Si": 9, "O_O_bonds": 0}, "structure_from_the_learned_potentials": {"cell_angstrom": [10.5, 10.5, 30.0], "elements": "O Si O O Si O O O O O O O Si Si O O Si Si O O Si O O O O O O Si Si O Si Si O Si Si Si O Si O O O Si Si O O O O O Si Si O O Si Si O O O O O O Si O O O O Si O O O O Si O O O O Hf O O Hf O O O O O O O Hf O O O O O O Hf O O O O Hf O O O Hf Hf O O Hf Hf O O O O O O O O Hf O Hf O Hf Hf O Hf O Hf O Hf O Hf Hf O Hf O O Hf O Hf Hf O O Hf O Hf Nb O Nb O O Nb O O Nb O O O O Nb O O O Sn O O O Sn O Nb O O O", "tags": "111010100010011100000100100111111011000101011111000100100001010010110010122222112211112221212122112212111122211111121222122221212111212122211211111111111111111111111111111", "positions_angstrom": [[2.388, 5.623, 10.016], [2.335, 8.223, 13.279], [1.206, 3.832, 12.007], [10.174, 3.996, 5.379], [5.067, 1.656, 11.66], [6.128, 1.006, 5.857], [5.326, 1.573, 10.061], [4.032, 7.667, 8.481], [0.287, 7.834, 7.695], [8.171, 8.088, 8.045], [5.621, 0.257, 12.292], [9.475, 1.37, 5.771], [5.433, 10.312, 6.752], [3.429, 4.446, 9.683], [9.791, 8.721, 9.986], [9.988, 1.928, 11.308], [9.619, 8.668, 8.445], [2.504, 10.096, 7.013], [2.319, 4.42, 5.758], [2.261, 8.677, 6.211], [0.765, 8.012, 6.151], [6.981, 6.998, 10.15], [1.303, 0.606, 6.64], [10.314, 9.224, 5.54], [8.291, 7.285, 12.496], [5.412, 8.695, 6.434], [7.575, 3.194, 5.681], [1.77, 6.67, 11.047], [4.838, 9.357, 12.045], [4.929, 4.831, 10.233], [6.896, 7.016, 11.787], [10.263, 3.524, 11.448], [10.125, 4.134, 9.971], [4.936, 7.294, 7.177], [5.231, 4.517, 11.809], [2.724, 3.213, 12.196], [6.409, 2.52, 7.984], [6.594, 1.3, 9.045], [6.242, 6.45, 7.624], [2.939, 3.153, 10.465], [8.523, 5.543, 8.603], [8.651, 1.024, 11.535], [10.264, 0.127, 6.424], [7.853, 1.143, 10.06], [0.217, 6.565, 11.372], [3.547, 9.269, 13.022], [6.322, 5.574, 12.332], [5.815, 8.114, 12.278], [9.132, 2.937, 6.088], [0.816, 5.0, 6.012], [6.099, 10.469, 8.234], [2.056, 8.092, 10.303], [6.217, 2.586, 6.358], [9.75, 4.507, 8.477], [9.401, 4.036, 17.301], [9.269, 3.171, 7.692], [0.504, 5.069, 7.61], [4.152, 6.164, 6.3], [0.719, 6.55, 5.447], [4.353, 9.326, 10.496], [3.755, 4.588, 6.531], [2.602, 6.861, 12.441], [2.544, 9.824, 8.605], [3.454, 4.271, 8.094], [7.137, 2.183, 15.557], [7.463, 6.754, 8.616], [3.568, 1.767, 12.269], [9.198, 4.096, 12.59], [3.888, 0.28, 6.611], [4.923, 3.544, 6.032], [3.276, 8.703, 9.488], [9.679, 10.195, 7.887], [4.566, 0.743, 17.171], [2.732, 2.388, 22.6], [0.006, 2.379, 22.795], [4.136, 7.629, 23.091], [2.764, 0.631, 24.552], [8.015, 0.631, 24.552], [10.45, 4.069, 19.427], [1.167, 2.458, 19.039], [10.5, 5.876, 22.8], [8.01, 4.13, 24.566], [6.487, 9.219, 18.91], [6.604, 4.058, 20.445], [9.452, 9.32, 19.097], [3.836, 5.899, 19.05], [9.383, 4.126, 23.091], [2.76, 4.128, 24.561], [0.325, 0.624, 24.61], [1.046, 5.683, 18.929], [2.723, 5.874, 22.603], [1.304, 7.791, 20.277], [7.973, 5.874, 22.605], [7.661, 5.902, 20.542], [7.982, 2.39, 22.605], [0.006, 9.374, 22.792], [9.493, 2.708, 15.123], [1.336, 0.658, 20.865], [1.473, 2.379, 24.183], [8.012, 7.627, 24.556], [6.929, 1.339, 17.973], [5.571, 7.634, 24.621], [5.101, 7.65, 19.173], [10.48, 0.69, 19.263], [9.753, 0.908, 17.202], [9.122, 4.067, 21.027], [4.136, 4.13, 23.09], [6.724, 2.382, 24.188], [5.252, 9.379, 22.799], [9.036, 5.714, 19.115], [6.634, 0.647, 20.651], [1.171, 7.751, 17.356], [6.526, 7.552, 20.741], [3.883, 4.181, 20.912], [4.548, 2.459, 15.051], [0.321, 7.627, 24.615], [5.091, 4.316, 19.024], [5.576, 0.63, 24.613], [9.388, 7.625, 23.088], [5.569, 4.13, 24.619], [7.868, 9.291, 20.43], [4.142, 0.632, 23.087], [2.76, 7.627, 24.558], [6.72, 5.879, 24.191], [5.257, 2.383, 22.798], [7.72, 2.333, 20.581], [5.249, 5.882, 22.804], [2.478, 9.478, 20.431], [2.73, 9.378, 22.602], [2.417, 5.931, 20.49], [10.284, 7.422, 18.814], [9.126, 0.618, 20.951], [1.472, 9.374, 24.183], [2.047, 2.028, 16.504], [7.982, 9.377, 22.603], [2.646, 2.396, 20.489], [0.318, 4.126, 24.617], [9.393, 0.626, 23.085], [6.722, 9.379, 24.185], [3.896, 0.597, 20.917], [9.068, 7.549, 20.906], [1.468, 5.874, 24.187], [3.825, 7.634, 20.935], [5.262, 0.416, 19.142], [8.018, 5.411, 17.096], [6.754, 3.745, 17.659], [8.542, 2.215, 17.033], [2.509, 7.778, 14.846], [5.883, 3.037, 12.086], [2.603, 6.964, 16.485], [9.068, 2.382, 19.095], [2.319, 5.156, 16.061], [8.235, 3.28, 13.995], [2.239, 3.021, 13.901], [7.97, 1.804, 12.848], [3.961, 9.348, 19.037], [4.339, 3.826, 17.108], [5.52, 2.341, 16.654], [6.483, 6.059, 18.598], [7.738, 4.902, 15.311], [4.431, 2.373, 19.229], [2.525, 10.466, 16.67], [4.234, 7.491, 17.146], [8.905, 7.005, 17.075], [1.621, 10.215, 18.588], [9.84, 8.325, 11.892], [3.804, 4.447, 12.571], [2.86, 3.331, 15.556], [0.869, 8.843, 13.076], [1.386, 4.134, 20.884], [8.875, 10.06, 12.069]]}, "structure_after_r2SCAN": {"cell_angstrom": [10.5, 10.5, 30.0], "elements": "O Si O O Si O O O O O O O Si Si O O Si Si O O Si O O O O O O Si Si O Si Si O Si Si Si O Si O O O Si Si O O O O O Si Si O O Si Si O O O O O O Si O O O O Si O O O O Si O O O O Hf O O Hf O O O O O O O Hf O O O O O O Hf O O O O Hf O O O Hf Hf O O Hf Hf O O O O O O O O Hf O Hf O Hf Hf O Hf O Hf O Hf O Hf Hf O Hf O O Hf O Hf Hf O O Hf O Hf Nb O Nb O O Nb O O Nb O O O O Nb O O O Sn O O O Sn O Nb O O O", "tags": "111010100010011100000100100111111011000101011111000100100001010010110010122222112211112221212122112212111122211111121222122221212111212122211211111111111111111111111111111", "positions_angstrom": [[2.601, 5.597, 10.215], [2.278, 8.279, 13.328], [1.183, 3.773, 12.023], [10.174, 3.996, 5.379], [5.228, 1.563, 11.8], [6.128, 1.006, 5.857], [5.587, 1.657, 10.246], [4.032, 7.667, 8.481], [0.287, 7.834, 7.695], [8.171, 8.088, 8.045], [5.659, 0.135, 12.418], [9.475, 1.37, 5.771], [5.433, 10.312, 6.752], [3.446, 4.332, 9.683], [9.896, 8.627, 9.977], [10.088, 1.806, 11.161], [9.619, 8.668, 8.445], [2.504, 10.096, 7.013], [2.319, 4.42, 5.758], [2.261, 8.677, 6.211], [0.765, 8.012, 6.151], [6.944, 6.941, 10.158], [1.303, 0.606, 6.64], [10.314, 9.224, 5.54], [8.252, 7.188, 12.49], [5.412, 8.695, 6.434], [7.575, 3.194, 5.681], [1.887, 6.62, 11.188], [4.826, 9.303, 12.033], [4.953, 4.479, 10.343], [6.843, 6.937, 11.781], [10.281, 3.404, 11.392], [10.092, 4.136, 9.992], [4.936, 7.294, 7.177], [5.182, 4.388, 11.942], [2.667, 3.023, 12.037], [6.409, 2.52, 7.984], [6.594, 1.3, 9.045], [6.242, 6.45, 7.624], [2.752, 3.056, 10.334], [8.523, 5.543, 8.603], [8.786, 0.825, 11.198], [10.264, 0.127, 6.424], [8.008, 0.962, 9.775], [0.32, 6.489, 11.446], [3.52, 9.247, 13.016], [6.221, 5.525, 12.371], [5.742, 8.018, 12.28], [9.132, 2.937, 6.088], [0.816, 5.0, 6.012], [6.099, 10.469, 8.234], [2.228, 8.056, 10.494], [6.217, 2.586, 6.358], [9.75, 4.507, 8.477], [9.246, 3.001, 16.999], [9.269, 3.171, 7.692], [0.504, 5.069, 7.61], [4.152, 6.164, 6.3], [0.719, 6.55, 5.447], [4.404, 9.387, 10.479], [3.755, 4.588, 6.531], [2.556, 6.789, 12.732], [2.544, 9.824, 8.605], [3.454, 4.271, 8.094], [6.87, 1.29, 15.07], [7.463, 6.754, 8.616], [3.652, 1.668, 12.024], [9.161, 3.806, 12.581], [3.888, 0.28, 6.611], [4.923, 3.544, 6.032], [3.305, 8.718, 9.49], [9.679, 10.195, 7.887], [4.297, -0.496, 16.705], [2.618, 1.184, 22.258], [-0.108, 1.176, 22.452], [4.022, 6.426, 22.748], [2.65, -0.573, 24.208], [7.902, -0.572, 24.209], [10.301, 2.878, 19.07], [1.014, 1.272, 18.636], [10.386, 4.672, 22.457], [7.896, 2.927, 24.223], [6.332, 8.039, 18.57], [6.476, 2.892, 20.078], [9.303, 8.16, 18.737], [3.741, 4.723, 18.727], [9.269, 2.923, 22.748], [2.646, 2.924, 24.218], [0.212, -0.579, 24.267], [0.877, 4.503, 18.666], [2.61, 4.67, 22.26], [1.205, 6.622, 19.965], [7.86, 4.67, 22.262], [7.51, 4.735, 20.246], [7.869, 1.186, 22.262], [-0.107, 8.171, 22.449], [9.168, 1.925, 14.777], [1.202, -0.58, 20.355], [1.36, 1.175, 23.84], [7.899, 6.424, 24.213], [6.604, 0.092, 17.369], [5.458, 6.43, 24.278], [4.95, 6.487, 18.86], [10.255, -0.465, 18.804], [9.503, -0.145, 16.744], [9.01, 2.854, 20.681], [4.022, 2.927, 22.747], [6.611, 1.178, 23.845], [5.139, 8.175, 22.456], [8.89, 4.558, 18.837], [6.514, -0.478, 20.174], [1.222, 6.48, 17.112], [6.401, 6.384, 20.401], [3.766, 2.971, 20.548], [4.205, 1.336, 14.73], [0.208, 6.424, 24.272], [4.939, 3.096, 18.688], [5.462, -0.573, 24.27], [9.274, 6.422, 22.745], [5.455, 2.927, 24.276], [7.731, 8.141, 20.082], [4.028, -0.571, 22.744], [2.647, 6.423, 24.215], [6.606, 4.676, 23.848], [5.143, 1.179, 22.455], [7.615, 1.185, 20.256], [5.136, 4.678, 22.461], [2.38, 8.275, 20.144], [2.617, 8.174, 22.259], [2.308, 4.714, 20.153], [10.166, 6.239, 18.566], [9.004, -0.542, 20.58], [1.359, 8.171, 23.84], [1.706, 0.844, 15.924], [7.869, 8.174, 22.26], [2.488, 1.188, 20.136], [0.205, 2.922, 24.274], [9.279, -0.577, 22.742], [6.609, 8.175, 23.842], [3.777, -0.599, 20.572], [8.958, 6.386, 20.547], [1.355, 4.671, 23.844], [3.714, 6.452, 20.596], [5.113, -0.766, 18.709], [7.876, 4.441, 16.897], [6.639, 2.524, 17.328], [8.374, 1.239, 16.528], [2.405, 8.063, 15.038], [5.896, 2.972, 12.505], [2.562, 6.09, 15.966], [8.864, 1.206, 18.688], [2.322, 4.295, 15.622], [7.993, 2.8, 13.646], [2.102, 2.37, 13.616], [7.816, 1.547, 12.322], [3.774, 8.174, 18.657], [4.178, 2.7, 16.751], [5.403, 1.228, 16.232], [6.356, 4.91, 18.241], [7.412, 4.11, 15.135], [4.21, 1.17, 18.814], [2.391, 9.534, 16.395], [4.139, 6.349, 16.779], [8.862, 5.965, 16.839], [1.381, 9.029, 17.989], [9.832, 8.179, 11.854], [3.707, 4.238, 12.61], [2.682, 2.321, 15.266], [0.801, 8.813, 13.109], [1.273, 2.901, 20.522], [8.995, 9.961, 11.957]]}, "run_times": ["melt and quench of 2 cells with the learned potential PET-MAD, 64 runs (171 atoms): 3,361 to 6,929 s each on 4 vCPUs (AMD EPYC, Intel Xeon).", "r²SCAN relaxation, 128 runs (171 atoms): 155 to 892 s each on 16 vCPUs (AMD EPYC, Intel Xeon).", "HSE06 single point, 4 runs (171 atoms): 633 to 824 s each on 16 vCPUs (AMD EPYC, Intel Xeon)."]}